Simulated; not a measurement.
{"formula": "Sr2Ga3Sn", "space_group": "Fmmm", "property": "Mössbauer parameters", "of": {"nucleus": "119Sn"}, "method": {"name": "r²SCAN", "program": "dft", "known_error": "In our tests its isomer shifts missed 27 measured ones by 0.12 mm/s on average, and its splittings were typically a quarter off, and too large for tin(II)."}, "notes": ["The parameters are for atoms at rest. Velocities are for the γ ray of 23.87 keV. The splitting has the sign of eQVzz, for the excited level's tabulated quadrupole moment Q of −132 mb (Stone, IAEA, INDC(NDS)-0833, 2021).", "The isomer shift is against CaSnO₃ or SnO₂, from the density at the nucleus by a straight line that is fitted to the measured shifts of 27 sites. How well it ranks similar crystals hasn't been tested.", "Spin–orbit coupling is left out, which can move the gradients at and beside Sn. In our tests it moved some heavy elements' by next to nothing, and Bi's in Bi₂Se₃ by over half."], "values": {"sites": {"Sn": {"isomer_shift_mm_per_s": 1.78, "quadrupole_splitting_mm_per_s": 0.65, "Vzz_1e21_V_per_m2": -7.78, "asymmetry": 0.1, "Vzz_axis": "along b"}}}, "structure": {"cell": {"a": 8.837, "b": 9.64, "c": 15.325}, "sites": [["Sr", "8f", 0.25, 0.25, 0.25], ["Sr", "8h", 0, 0.2446, 0], ["Ga", "8i", 0, 0, 0.3408], ["Ga", "16n", 0.2395, 0, 0.4203], ["Sn", "8i", 0, 0, 0.1675]], "relaxed_in": "r²SCAN", "starting_structure": "a calculated one from the Alexandria database"}, "ground_state": {"method": "r²SCAN", "program": "dft", "energy_above_hull_meV_per_atom": 0, "magnetic_order": "none"}, "notes_on_the_results": {"notes": ["By Löwdin's projections, Sn's valence shell holds 1.17 s and 2.89 p electrons, of which the p orbital along the axis of Vzz holds 1.11 electrons, and the two across it 0.89 each on average. These counts move charge from anions to cations, so they compare only between sites with like neighbours, and to about 0.03 electron. In our tests such counts followed large changes of a gradient, but not always those of about 10%. In a few test crystals an s electron was worth about +3.6 mm/s of shift, and a p electron −0.4."]}, "run_times": {"this_property": ["r²SCAN single point with electric field gradients, 2 runs (12 atoms): 14 s (288 k-points) and 17 s (600 k-points) on 16 vCPUs (AMD EPYC).", "r²SCAN single point (12 atoms, 288 k-points): 16 s on 16 vCPUs (AMD EPYC).", "Together these used 13 vCPU-minutes."]}}